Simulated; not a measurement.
{"formula": "Ca2CoSbO6", "space_group": "P2_1/c", "property": "infrared spectrum", "method": {"name": "r²SCAN+U (U = 2.3 eV on Co), from the harmonic vibrations at Γ and the Born charges, with those charges from Berry phases, and with the electronic permittivity in HSE06", "program": "dft", "known_error": "In our tests of r²SCAN on 200 measured infrared and Raman lines of 41 crystals, half of the frequencies were within 1.6% and nine in ten within 7%, soft ones worst, but no intensity was compared with a measurement; none of those tests was on a magnet."}, "notes": ["In our tests HSE06's electronic permittivity was 5% below the measured one in MnO, and 7 to 25% below PBEsol+U's in four oxides.", "By symmetry, the optical modes are 12Ag + 12Bg, seen in Raman spectra alone; and 17Au + 16Bu, seen in infrared spectra alone.", "Only a few kinds of bond are examined in naming a mode's motion, so it may also stretch others.", "The magnetic order has less symmetry than the atoms, and the modes are averaged over its domains, so any splitting that it causes is left out.", "The lines are at their harmonic, transverse frequencies. Stability away from Γ wasn't calculated. Intensities are areas, averaged over directions and for a mole of the formula as it's written. A relative one has the largest as 100, and is null where symmetry forbids the line. Brackets give the direction of the field that is absorbed. Only the main shares of the kinetic energy are given.", "The values leave out spin–orbit coupling.", "The remaining notes are on the crystal's structure and ground state.", "In our tests on oxides, the gap in r²SCAN with a U missed measured ones by 0.5 eV on average, and was about as often too wide as too narrow.", "r²SCAN+U can choose the wrong magnetic order, or give one to a crystal that really has none."], "caution": "Some of these results are doubtful; see the notes after them.", "values": {"infrared_active_lines": 33, "strongest_line_cm-1": 308, "its_intensity_km_per_mol": 987, "total_intensity_km_per_mol": 9449, "highest_polar_longitudinal_frequency_cm-1": 738, "lines": [{"frequency_cm-1": 113, "symmetry": "Au (∥ b)", "relative_intensity": 1, "raman_active": false, "kinetic_energy": "Sb 42%, O 27%, Ca 26%"}, {"frequency_cm-1": 129, "symmetry": "Bu (⊥ b)", "relative_intensity": 7, "raman_active": false, "kinetic_energy": "Sb 59%, O 23%"}, {"frequency_cm-1": 151, "symmetry": "Au (∥ b)", "relative_intensity": 10, "raman_active": false, "kinetic_energy": "Co 52%, Ca 33%"}, {"frequency_cm-1": 162, "symmetry": "Bu (⊥ b)", "relative_intensity": 6, "raman_active": false, "kinetic_energy": "Co 46%, Ca 43%"}, {"frequency_cm-1": 167, "symmetry": "Ag", "relative_intensity": null, "raman_active": true, "kinetic_energy": "O 68%, Ca 32%"}, {"frequency_cm-1": 175, "symmetry": "Au (∥ b)", "relative_intensity": 6, "raman_active": false, "kinetic_energy": "Ca 66%, Sb 20%"}, {"frequency_cm-1": 177, "symmetry": "Ag", "relative_intensity": null, "raman_active": true, "kinetic_energy": "Ca 81%, O 19%"}, {"frequency_cm-1": 179, "symmetry": "Bg", "relative_intensity": null, "raman_active": true, "kinetic_energy": "Ca 69%, O 31%"}, {"frequency_cm-1": 181, "symmetry": "Au (∥ b)", "relative_intensity": 0, "raman_active": false, "kinetic_energy": "Sb 49%, Co 37%"}, {"frequency_cm-1": 184, "symmetry": "Bu (⊥ b)", "relative_intensity": 52, "raman_active": false, "kinetic_energy": "Ca 50%, O 34%"}, {"frequency_cm-1": 195, "symmetry": "Ag", "relative_intensity": null, "raman_active": true, "kinetic_energy": "Ca 80%, O 20%"}, {"frequency_cm-1": 202, "symmetry": "Bg", "relative_intensity": null, "raman_active": true, "kinetic_energy": "O 77%, Ca 23%"}, {"frequency_cm-1": 209, "symmetry": "Au (∥ b)", "relative_intensity": 4, "raman_active": false, "kinetic_energy": "Co 44%, O 31%, Sb 16%"}, {"frequency_cm-1": 211, "symmetry": "Bg", "relative_intensity": null, "raman_active": true, "kinetic_energy": "O 69%, Ca 31%"}, {"frequency_cm-1": 216, "symmetry": "Bu (⊥ b)", "relative_intensity": 18, "raman_active": false, "kinetic_energy": "Ca 62%, O 19%"}, {"frequency_cm-1": 220, "symmetry": "Au (∥ b)", "relative_intensity": 3, "raman_active": false, "kinetic_energy": "Ca 59%, Sb 18%"}, {"frequency_cm-1": 227, "symmetry": "Bg", "relative_intensity": null, "raman_active": true, "kinetic_energy": "Ca 52%, O 48%"}, {"frequency_cm-1": 238, "symmetry": "Bu (⊥ b)", "relative_intensity": 83, "raman_active": false, "kinetic_energy": "Co 51%, O 34%"}, {"frequency_cm-1": 248, "symmetry": "Au (∥ b)", "relative_intensity": 0, "raman_active": false, "kinetic_energy": "O 68%"}, {"frequency_cm-1": 248, "symmetry": "Bg", "relative_intensity": null, "raman_active": true, "kinetic_energy": "Ca 90%"}, {"frequency_cm-1": 255, "symmetry": "Bu (⊥ b)", "relative_intensity": 79, "raman_active": false, "kinetic_energy": "Co 63%, O 29%"}, {"frequency_cm-1": 257, "symmetry": "Ag", "relative_intensity": null, "raman_active": true, "kinetic_energy": "Ca 52%, O 48%"}, {"frequency_cm-1": 269, "symmetry": "Ag", "relative_intensity": null, "raman_active": true, "kinetic_energy": "O 66%, Ca 34%"}, {"frequency_cm-1": 277, "symmetry": "Au (∥ b)", "relative_intensity": 26, "raman_active": false, "kinetic_energy": "O 89%"}, {"frequency_cm-1": 282, "symmetry": "Bu (⊥ b)", "relative_intensity": 1, "raman_active": false, "kinetic_energy": "O 31%, Ca 24%, Sb 23%"}, {"frequency_cm-1": 283, "symmetry": "Au (∥ b)", "relative_intensity": 56, "raman_active": false, "kinetic_energy": "Co 60%, O 28%"}, {"frequency_cm-1": 304, "symmetry": "Bu (⊥ b)", "relative_intensity": 0, "raman_active": false, "kinetic_energy": "O 46%, Sb 26%, Co 19%"}, {"frequency_cm-1": 308, "symmetry": "Au (∥ b)", "relative_intensity": 100, "raman_active": false, "kinetic_energy": "O 64%, Sb 22%"}, {"frequency_cm-1": 309, "symmetry": "Ag", "relative_intensity": null, "raman_active": true, "kinetic_energy": "O 87%"}, {"frequency_cm-1": 313, "symmetry": "Bu (⊥ b)", "relative_intensity": 1, "raman_active": false, "kinetic_energy": "O 54%, Ca 22%, Sb 20%"}, {"frequency_cm-1": 324, "symmetry": "Bg", "relative_intensity": null, "raman_active": true, "kinetic_energy": "O 79%, Ca 21%"}, {"frequency_cm-1": 337, "symmetry": "Au (∥ b)", "relative_intensity": 14, "raman_active": false, "kinetic_energy": "Ca 36%, O 22%, Co 21%"}, {"frequency_cm-1": 356, "symmetry": "Ag", "relative_intensity": null, "raman_active": true, "kinetic_energy": "O 92%"}, {"frequency_cm-1": 365, "symmetry": "Au (∥ b)", "relative_intensity": 1, "raman_active": false, "kinetic_energy": "O 76%"}, {"frequency_cm-1": 367, "symmetry": "Bu (⊥ b)", "relative_intensity": 62, "raman_active": false, "kinetic_energy": "O 48%, Sb 22%, Co 18%"}, {"frequency_cm-1": 373, "symmetry": "Bu (⊥ b)", "relative_intensity": 86, "raman_active": false, "kinetic_energy": "O 74%, Sb 17%"}, {"frequency_cm-1": 377, "symmetry": "Bg", "relative_intensity": null, "raman_active": true, "kinetic_energy": "O 95%"}, {"frequency_cm-1": 387, "symmetry": "Bu (⊥ b)", "relative_intensity": 61, "raman_active": false, "kinetic_energy": "O 81%"}, {"frequency_cm-1": 413, "symmetry": "Ag", "relative_intensity": null, "raman_active": true, "kinetic_energy": "O 100%", "motion": "stretches Co–O"}, {"frequency_cm-1": 429, "symmetry": "Bu (⊥ b)", "relative_intensity": 9, "raman_active": false, "kinetic_energy": "O 82%"}, {"frequency_cm-1": 434, "symmetry": "Au (∥ b)", "relative_intensity": 6, "raman_active": false, "kinetic_energy": "O 76%"}, {"frequency_cm-1": 441, "symmetry": "Bg", "relative_intensity": null, "raman_active": true, "kinetic_energy": "O 96%"}, {"frequency_cm-1": 447, "symmetry": "Ag", "relative_intensity": null, "raman_active": true, "kinetic_energy": "O 100%"}, {"frequency_cm-1": 449, "symmetry": "Bg", "relative_intensity": null, "raman_active": true, "kinetic_energy": "O 99%"}, {"frequency_cm-1": 468, "symmetry": "Ag", "relative_intensity": null, "raman_active": true, "kinetic_energy": "O 99%"}, {"frequency_cm-1": 484, "symmetry": "Bg", "relative_intensity": null, "raman_active": true, "kinetic_energy": "O 99%"}, {"frequency_cm-1": 488, "symmetry": "Au (∥ b)", "relative_intensity": 11, "raman_active": false, "kinetic_energy": "O 81%"}, {"frequency_cm-1": 540, "symmetry": "Ag", "relative_intensity": null, "raman_active": true, "kinetic_energy": "O 100%", "motion": "stretches Sb–O and Co–O"}, {"frequency_cm-1": 564, "symmetry": "Au (∥ b)", "relative_intensity": 62, "raman_active": false, "kinetic_energy": "O 97%", "motion": "stretches Sb–O and Co–O"}, {"frequency_cm-1": 568, "symmetry": "Bu (⊥ b)", "relative_intensity": 13, "raman_active": false, "kinetic_energy": "O 97%", "motion": "stretches Sb–O and Co–O"}, {"frequency_cm-1": 610, "symmetry": "Au (∥ b)", "relative_intensity": 0, "raman_active": false, "kinetic_energy": "O 91%", "motion": "stretches Sb–O"}, {"frequency_cm-1": 621, "symmetry": "Bu (⊥ b)", "relative_intensity": 86, "raman_active": false, "kinetic_energy": "O 93%", "motion": "stretches Sb–O"}, {"frequency_cm-1": 632, "symmetry": "Au (∥ b)", "relative_intensity": 33, "raman_active": false, "kinetic_energy": "O 93%", "motion": "stretches Sb–O"}, {"frequency_cm-1": 637, "symmetry": "Bu (⊥ b)", "relative_intensity": 57, "raman_active": false, "kinetic_energy": "O 93%", "motion": "stretches Sb–O and Co–O"}, {"frequency_cm-1": 683, "symmetry": "Bg", "relative_intensity": null, "raman_active": true, "kinetic_energy": "O 98%", "motion": "stretches Sb–O and Co–O"}, {"frequency_cm-1": 704, "symmetry": "Bg", "relative_intensity": null, "raman_active": true, "kinetic_energy": "O 100%", "motion": "stretches Sb–O and Co–O"}, {"frequency_cm-1": 720, "symmetry": "Ag", "relative_intensity": null, "raman_active": true, "kinetic_energy": "O 100%", "motion": "stretches Sb–O and Co–O"}]}, "structure": {"cell": {"a": 5.37, "b": 5.547, "c": 9.397, "beta": 124.2}, "sites": [["Ca", "4e", 0.235, 0.0523, 0.749], ["Co", "2a", 0, 0, 0], ["Sb", "2d", 0.5, 0, 0.5], ["O", "4e", 0.1583, 0.2009, 0.4518], ["O", "4e", 0.2465, 0.7035, 0.4534], ["O", "4e", 0.3462, 0.0274, 0.2544]], "relaxed_in": "r²SCAN+U (U = 2.3 eV on Co)", "starting_structure": "a calculated one from the Alexandria database"}, "ground_state": {"method": "r²SCAN+U", "program": "dft", "energy_above_hull_meV_per_atom": 39, "magnetic_order": "antiferromagnetic", "kind_of_order_is_decided_in_this_method": false}, "notes_on_the_results": {"notes": ["The second strongest line, at 621 cm⁻¹, is 86% as strong as the strongest, so a small error could make them change places.", "The Born charges, as means over directions and each element's atoms, are 2.42 for Ca, 4.01 for Co, 5.54 for Sb and −2.40 for O. A line's dipole needn't follow from the mean Born charges, since their principal values run from −4.00 to −1.73 for O."]}, "run_times": {"this_property": ["r²SCAN+U finite-difference Γ-point phonons with their ground state (40 atoms, 32 k-points, spin-polarised): 47 min on 16 vCPUs (AMD EPYC).", "r²SCAN+U single point with Berry-phase polarisation, 61 runs (40 atoms, 4×4×4 k-mesh, spin-polarised): 43 s to 4.9 min each on 16 vCPUs, summing to 2.1 h.", "HSE06 single point (40 atoms, 12 k-points, spin-polarised): 18 min on 16 vCPUs (AMD EPYC).", "HSE06 DFPT permittivity and Born charges with their ground state (40 atoms, 12 k-points, further k-points of its own for the field's response, spin-polarised): 20 min on 32 vCPUs (AMD EPYC).", "Together these used 61 vCPU-hours."]}}